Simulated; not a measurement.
{"formula": "AlN", "space_group": "P6_3mc", "property": "Seebeck coefficient against doping and temperature", "of": {"carriers": "electrons"}, "method": {"name": "Boltzmann equation at a constant relaxation time, on r²SCAN's bands with spin–orbit coupling", "program": "The DFT code and BoltzTraP2 26.3.1", "known_error": "In our only tests with gaps over 1 eV in r²SCAN, on three oxides and TiCoSb, whose gaps reach 2.2 eV, it fell short of all 14 measured coefficients, typically by a third. Our checks add no k-points between the lines that a note describes, so a value can occasionally be off by several times what they show, above all where many bands cross near an edge, as in a supercell."}, "notes": ["Each mass is that of one parabolic band with as many electrons and the same conductivity or Seebeck coefficient.", "The values without an axis are for grains of all orientations side by side.", "While one sign of carrier conducts, the coefficient depends on how the relaxation time changes with energy, and not on its length. The second set of values has scattering in proportion to the density of states, which in doped crystals missed measurements by more, nearly always falling short, and sometimes had the wrong sign.", "The highest power factor is sought among the dopings of 10¹⁷ to 10²¹ per cm³ that give the coefficient the carriers' own sign, and leave the Fermi level within 0.5 eV of the gap.", "Doping only moves the Fermi level in the static crystal's bands, which is crude at 10²¹ per cm³. Phonon drag and polarons are left out, and whether the crystal can be so doped or so heated isn't calculated.", "The remaining notes are on the crystal's structure and ground state.", "A crystal with this formula and space group has been made, but this one began from another, predicted structure, and needn't have the same arrangement of atoms.", "The gap in r²SCAN is typically 20 to 30% too narrow, by our tests."], "values": {"net_doping_per_cm3": [1e+18, 1e+19, 1e+20, 1e+21], "seebeck_coefficient_microvolt_per_K": {"300 K": [-484, -289, -117, -33], "600 K": [-578, -380, -193, -65], "900 K": [-635, -438, -246, -95]}, "seebeck_coefficient_with_scattering_by_density_of_states_microvolt_per_K": {"300 K": [-439, -245, -83, -16], "600 K": [-526, -330, -146, -33], "900 K": [-578, -381, -191, -50]}, "seebeck_coefficient_by_axis_microvolt_per_K": {"a": {"300 K": [-485, -290, -118, -34], "600 K": [-579, -382, -195, -67], "900 K": [-638, -440, -249, -99]}, "c": {"300 K": [-483, -288, -116, -30], "600 K": [-574, -377, -190, -59], "900 K": [-630, -432, -240, -85]}}, "conductivity_over_relaxation_time_1e18_per_ohm_m_s": {"300 K": [0.062, 0.62, 6.1, 55], "600 K": [0.06, 0.6, 5.9, 55], "900 K": [0.058, 0.58, 5.8, 54]}, "conductivity_over_relaxation_time_by_axis_1e18_per_ohm_m_s": {"a": {"300 K": [0.062, 0.62, 6.1, 57], "600 K": [0.06, 0.6, 6.0, 57], "900 K": [0.059, 0.59, 5.9, 56]}, "c": {"300 K": [0.063, 0.62, 6.0, 51], "600 K": [0.06, 0.6, 5.8, 50], "900 K": [0.057, 0.57, 5.6, 48]}}, "fermi_level_above_the_conduction_band_bottom_eV": {"300 K": [-0.08, -0.02, 0.08, 0.35], "600 K": [-0.22, -0.09, 0.05, 0.34], "900 K": [-0.38, -0.2, 0.0, 0.33]}, "conductivity_mass_in_electron_masses": {"300 K": [0.45, 0.46, 0.47, 0.51], "600 K": [0.47, 0.47, 0.48, 0.52], "900 K": [0.48, 0.48, 0.49, 0.53]}, "seebeck_mass_in_electron_masses": {"300 K": [0.93, 0.93, 0.94, 1.1], "600 K": [0.96, 0.96, 0.98, 1.1], "900 K": [1.0, 1.0, 1.0, 1.1]}, "highest_power_factor_over_relaxation_time_1e10_W_per_m_K2_s": {"300 K": 8.4, "600 K": 25, "900 K": 49}, "doping_at_that_power_factor_per_cm3": {"300 K": 8e+19, "600 K": 4e+20, "900 K": 6e+20}, "seebeck_coefficient_at_that_power_factor_microvolt_per_K": {"300 K": -129, "600 K": -109, "900 K": -119}, "gap_of_these_bands_eV": 4.67}, "structure": {"cell": {"a": 3.097, "c": 10.034}, "sites": [["Al", "2a", 0, 0, 0], ["Al", "2b", "1/3", "2/3", 0.2489], ["N", "2a", 0, 0, 0.3105], ["N", "2b", "1/3", "2/3", 0.0605]], "relaxed_in": "r²SCAN", "starting_structure": "a calculated one from the Open Quantum Materials Database"}, "ground_state": {"method": "r²SCAN", "program": "dft", "energy_above_hull_meV_per_atom": 13, "magnetic_order": "none"}, "notes_on_the_results": {"notes": ["The bands have a gap of 4.67 eV, against a gap of 4.67 eV without spin–orbit coupling.", "Within 0.3 eV of their bottom, the conduction bands have minima at M (3 valleys) and at Γ (one valley, 0.19 eV higher). Valleys with a barrier of under 15 meV between them count as one. Where two bands cross, the interpolation can make the crossing look like a valley.", "The sums count the calculated bands' states within 1.2 eV of the band edges, with BoltzTraP2's limit on the Fermi function's argument (fd._FD_XMAX) set to 60. For the second set, our script finds the mean squared velocity at each energy in bins of 0.005 meV, on up to eight randomly shifted k-meshes.", "BoltzTraP2 interpolated the bands from 354 k-points that symmetry leaves distinct, and misses further points near the edges by about 2 meV. The crystal's lattice planes lie up to 10.0 Å apart, so each k-point near a band edge was put on a line of 16 across the zone, at right angles to those planes. As a check, the sums were repeated with lines of half as many, and with a Fourier series that is smoother from one line to the next, each time with other random shifts. That changes the given tables of Seebeck coefficients and conductivities by 2% or less, with a coefficient's size taken as at least 86 μV/K and at most 500.", "The remaining notes are on the crystal's structure and ground state.", "The crystal lies 13 meV per atom above another structure of this formula, a measured one (COD 9008860) in space group P6_3mc too but with its atoms arranged differently."]}, "run_times": {"this_property": ["r²SCAN+SOC single point with band energies, 2 runs (8 atoms, 192 k-points): 5 s (bands at 57 k-points) and 8 s (bands at 87 k-points) on 16 vCPUs (AMD EPYC).", "r²SCAN+SOC single point with band energies, 2 runs (8 atoms, 192 k-points): 10 s (bands at 18 k-points) and 77 s (bands at 234 k-points) on 4 vCPUs.", "BoltzTraP2, band interpolation and Boltzmann transport, 3 runs (8 atoms, 24 bands): from 50 s (238 irreducible k-points) to 78 s (354 irreducible k-points) on 4 vCPUs (AMD EPYC), summing to 3.0 min.", "BoltzTraP2, band interpolation and search for valleys (8 atoms, 24 bands, 126 irreducible k-points): 7 s on 4 vCPUs (AMD EPYC).", "Together these used 22 vCPU-minutes."]}}